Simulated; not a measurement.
{"formula": "Zr5CuIn3", "space_group": "P-62m", "property": "electric field gradients and quadrupole couplings", "method": {"name": "r²SCAN", "program": "dft", "known_error": "In our tests on 74 crystals, none a known magnet or with a U, 83 quadrupole couplings lay typically 10% from the measured ones, but small ones can be far off, and in four salts with nearly degenerate d orbitals Fe's Mössbauer splittings were mostly 1.6 to 3 times too large."}, "notes": ["The gradients are for atoms at rest. Vzz is the tensor's principal value of largest size. A coupling is the size of eQVzz/h, for the isotope's tabulated quadrupole moment Q (Stone, IAEA, INDC(NDS)-0833, 2021). A site's number counts its element's sites in the structure's order.", "Spin–orbit coupling is left out, which can move the gradients at and beside In. In our tests it moved some heavy elements' by next to nothing, and Bi's in Bi₂Se₃ by over half.", "The gradients are those of the magnetic state, whose order, uneven filling of the orbitals or slight distortion can give a site a gradient or an asymmetry that the structure's symmetry forbids. Where it makes a site's atoms differ, the largest is given. An NQR line leaves out the hyperfine field of that order, which would split it."], "caution": "Some of these results are doubtful; see the notes after them.", "structure": {"cell": {"a": 8.688, "c": 5.911}, "sites": [["Zr", "3f", 0.257, 0, 0], ["Zr", "3g", 0.7291, 0, 0.5], ["Zr", "4h", "1/3", "2/3", 0.249], ["Cu", "2e", 0, 0, 0.2776], ["In", "3f", 0.6139, 0, 0], ["In", "3g", 0.38, 0, 0.5]], "relaxed_in": "r²SCAN", "starting_structure": "a calculated one from the Materials Project"}, "values": {"sites": {"Zr1": {"Vzz_1e21_V_per_m2": 3.22, "asymmetry": 0.98, "isotope": "91Zr", "quadrupole_coupling_size_MHz": 13.7, "highest_NQR_line_MHz": 3.64}, "Zr2": {"Vzz_1e21_V_per_m2": -2.72, "asymmetry": 0.86, "isotope": "91Zr", "quadrupole_coupling_size_MHz": 11.6, "highest_NQR_line_MHz": 3.14}, "Zr3": {"Vzz_1e21_V_per_m2": 2.17, "asymmetry": 0.0, "isotope": "91Zr", "quadrupole_coupling_size_MHz": 9.22, "highest_NQR_line_MHz": 2.77}, "Cu": {"Vzz_1e21_V_per_m2": -0.76, "asymmetry": 0.0, "Vzz_axis": "along c (towards a neighbouring Cu)", "isotope": "63Cu", "quadrupole_coupling_size_MHz": 4.03, "highest_NQR_line_MHz": 2.01}, "In1": {"Vzz_1e21_V_per_m2": -7.09, "asymmetry": 0.42, "isotope": "115In", "quadrupole_coupling_size_MHz": 132, "highest_NQR_line_MHz": 21.8}, "In2": {"Vzz_1e21_V_per_m2": -7.04, "asymmetry": 0.53, "isotope": "115In", "quadrupole_coupling_size_MHz": 131, "highest_NQR_line_MHz": 21.4}}}, "ground_state": {"method": "r²SCAN", "program": "dft", "energy_above_hull_meV_per_atom": 36, "magnetic_order": "antiferromagnetic"}, "notes_on_the_results": {"notes": ["At Cu, a coarser mesh of k-points changes the gradient by 6%.", "By Löwdin's projections, Cu's d orbitals hold 9.66 electrons, and dxy + dx²−y² − (dxz + dyz)/2 − dz² is 0.00, with z along the axis of Vzz. These counts move charge from anions to cations, so they compare only between sites with like neighbours, and to about 0.03 electron. A positive imbalance makes Vzz more positive, but uneven p orbitals, which aren't counted, often outweigh it.", "At Zr1, Zr2, Zr3, In1 and In2, a coarser mesh of k-points may change the gradient by up to a quarter, or by 0.04 × 10²¹ V/m² where it is small.", "Where the asymmetry is near 1, Vzz's sign and axis say little.", "The remaining notes are on the crystal's structure and ground state.", "The crystal's relaxation began in space group P6_3/mcm with 18 atoms in the primitive cell, and didn't keep that symmetry.", "Only some starts reach its moments, and DFT often gives such a metal moments that the real one lacks, so this one's may not be real."]}, "run_times": {"this_property": ["r²SCAN single point with electric field gradients, 2 runs (36 atoms, spin-polarised): 1.8 min (100 k-points) and 2.3 min (180 k-points) on 16 vCPUs (AMD EPYC).", "r²SCAN single point (36 atoms, 180 k-points, spin-polarised): 2.4 min on 16 vCPUs (AMD EPYC).", "Together these used 1.7 vCPU-hours."]}}